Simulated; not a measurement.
{"formula": "BN", "space_group": "F-43m", "property": "a dopant's or impurity's charge states, levels and formation energy", "of": {"defect": "Si on N's site"}, "series": ["Guests on N's site in BN (F-43m)", "Si on N's site in different crystals"], "results": {"r²SCAN": {"method": {"name": "r²SCAN supercell at one k-point, searched from several starting structures in PBEsol, corrected for its size, and set against HSE06's band edges, with the energies of the states that are stable or nearly so from a larger supercell of 280 atoms", "program": "VASP 6.6.1 for the supercells and the alignment of the band edges, and our DFT code for the host's permittivities, gap in HSE06 and competing phases, with our own scripts for the search, the relaxations and the size correction", "known_error": "As it's run here, 23 levels of single acceptors were 0.20 eV from measured ones on average, or 48% of their mean depth, and mostly too deep. It gave no value for 1 more, which may be the harder ones. The tests of the method as it's run here weren't blind: the calculation, and our rules for which values count, were refined after results on those cases had been seen, though nothing was fitted to them. With earlier builds and no larger supercell, a blind test missed our pass mark on 15 acceptors, whose depths were 0.20 eV from measured ones on average (75% of the mean depth), and mostly too large. Localised holes have come out as much as 0.8 eV too deep, which for Zn in Ga₂O₃ was 108% of the measured depth. Formation energies were checked only for 8 interstitial 3d metals in Si, and were 0.43 eV (16%) from measured ones on average, and mostly too low.", "formation_energies": "They are VASP's, all lowered by 0.17 eV, which is our DFT code's difference from it on single points at a charge of −1, each with its own elements. That is because VASP's PAW files here are lighter."}, "values": {"host_band_gap_in_HSE06_eV": 5.79, "stable_charges": [1, 0, -1], "further_charges_may_be_stable": true, "transition_levels": [{"charges": "+1/0", "above_valence_band_eV": null, "below_conduction_band_eV": null}, {"charges": "0/-1", "rests_on": "the carrier's orbital in the distorted cell without it, which avoids self-interaction", "above_valence_band_eV": 3.08, "below_conduction_band_eV": 2.71, "kind": "hole localised at the defect"}], "formation_energy_with_fermi_level_at_valence_band_top_eV": {"+1": null, "0": 9.63, "-1": 12.71}, "formation_energy_with_fermi_level_in_mid_gap_eV": null, "growth_for_these_energies": {"favours_the_defect": "most", "chemical_potentials_from_elements_at_0_K_eV": {"Si": 0.0, "N": -2.57}, "in_equilibrium_with": ["elemental Si", "solid SiB₃ from the Materials Project"]}, "unpaired_electrons": {"+1": 2, "0": 1, "-1": 0}}, "bader_charges": {"method": "Bader's partition of r²SCAN's density in our DFT code, on VASP's structures and spins, in units of e. They are usually much smaller than formal charges.", "by_the_cell's_charge": {"+3": {"guest": 2.12, "atom_that_it_replaces": -2.26, "nearest_neighbours": [{"element": "B", "count": 4, "mean_charge": 1.52, "in_the_perfect_crystal": 2.26}]}, "+2": {"guest": 2.23, "atom_that_it_replaces": -2.26, "nearest_neighbours": [{"element": "B", "count": 4, "mean_charge": 1.37, "in_the_perfect_crystal": 2.26}]}, "+1": {"guest": 2.41, "atom_that_it_replaces": -2.26, "nearest_neighbours": [{"element": "B", "count": 4, "mean_charge": 1.18, "in_the_perfect_crystal": 2.26}]}, "−1": {"guest": 2.68, "atom_that_it_replaces": -2.26, "nearest_neighbours": [{"element": "B", "count": 4, "mean_charge": 0.82, "in_the_perfect_crystal": 2.26}]}}}, "second_code": {"method": "Our DFT code repeated the stable states in r²SCAN as single points on VASP's structures and spins, with its own PAW files and its own energies of the elements. It then searched each for a lower electronic state, with the spin free and the atoms held. The structures, the band edges, any change in a larger supercell and any hydrogen-like estimate are taken from the first calculation, so those aren't checked. For a localised carrier only the closed shell at its structure was repeated, since its energy is taken from that.", "levels_above_valence_band": {"(0/−1)": {"VASP_eV": 3.08, "dft_eV": 3.09, "difference_as_percent_of_the_gap": 0.1}}, "search_by_charge": {"+3": "It found no state more than 0.05 eV lower.", "+2": "It found no state more than 0.05 eV lower.", "+1": "It found no state more than 0.05 eV lower.", "−1": "It found no state more than 0.05 eV lower."}}}, "HSE06": {"method": {"name": "HSE06 supercell at one k-point, with the atoms relaxed from where r²SCAN left them after a search in PBEsol, and corrected for its size, with r²SCAN's changes of energy in a larger supercell of 280 atoms", "program": "Our DFT code, after the semilocal runs in VASP 6.6.1, with our own scripts for the search, the relaxations and the size correction", "known_error": "As it's run here, 22 levels of single acceptors were 0.12 eV from measured ones on average, or 29% of their mean depth. It gave no value for 2 more, which may be the harder ones. The tests of the method as it's run here weren't blind: the calculation, and our rules for which values count, were refined after results on those cases had been seen, though nothing was fitted to them. It usually binds a localised hole less deeply than the study in r²SCAN does."}, "values": {"host_band_gap_eV": 5.79, "stable_charges": null, "transition_levels": [{"charges": "+2/+1", "above_valence_band_eV": null, "below_conduction_band_eV": null}, {"charges": "+1/0", "above_valence_band_eV": null, "below_conduction_band_eV": null}, {"charges": "0/-1", "above_valence_band_eV": 2.79, "below_conduction_band_eV": 3.0}], "capture_of_a_carrier": {"charge_before": 0, "captures": "electron", "zero_phonon_line_eV": 3.0, "relaxation_energy_eV": 0.68, "mean_phonon_energy_meV": 136, "huang_rhys_factor": 5.0, "classical_barrier_to_nonradiative_capture_eV": 1.97, "emission_peak_if_radiative_eV": 2.32, "emission_width_at_300_K_eV": 0.72}}}, "DD-RSH-CAM": {"method": {"name": "DD-RSH-CAM supercell at one k-point, with the atoms relaxed from where r²SCAN left them after a search in PBEsol, and corrected for its size, with r²SCAN's changes of energy in a larger supercell of 280 atoms", "program": "Our DFT code, after the semilocal runs in VASP 6.6.1, with our own scripts for the search, the relaxations and the size correction", "known_error": "As it's run here, 20 levels of single acceptors were 0.53 eV from measured ones on average, or 122% of their mean depth, and mostly too deep. We count that as a miss. It gave no value for 4 more, which may be the harder ones. The tests of the method as it's run here weren't blind: the calculation, and our rules for which values count, were refined after results on those cases had been seen, though nothing was fitted to them. Localised holes have come out over 1 eV too deep, which for Li in MgO is over 150% of the measured depth."}, "values": {"host_band_gap_eV": 6.54, "stable_charges": null, "transition_levels": [{"charges": "+3/+2", "above_valence_band_eV": null, "below_conduction_band_eV": null}, {"charges": "+2/+1", "above_valence_band_eV": null, "below_conduction_band_eV": null}, {"charges": "+1/0", "above_valence_band_eV": null, "below_conduction_band_eV": null}, {"charges": "0/-1", "above_valence_band_eV": 3.27, "below_conduction_band_eV": 3.28}], "capture_of_a_carrier": {"charge_before": 0, "captures": "electron", "zero_phonon_line_eV": 3.28, "relaxation_energy_eV": 0.71, "mean_phonon_energy_meV": 137, "huang_rhys_factor": 5.2, "classical_barrier_to_nonradiative_capture_eV": 2.29, "emission_peak_if_radiative_eV": 2.56, "emission_width_at_300_K_eV": 0.74}}}}, "agreement": "This defect has no settled list of stable charges in HSE06 or DD-RSH-CAM, so the functionals aren't compared on those, or on whether it has donor or acceptor levels. The one level that can be compared is (0/−1): r²SCAN, HSE06 and DD-RSH-CAM put it 53%, 48% and 50% of the way up their gaps, and differ by 5% of the gap. Levels that aren't settled in r²SCAN, HSE06 and DD-RSH-CAM are left out of this comparison, and may differ more. These results aren't independent: the hybrids start from r²SCAN's structures and spins, or from each other's, and try no other charge, and r²SCAN takes HSE06's band edges.", "explaining_quantities": {"about": "These are for the first supercell, and the charges that came out stable, except those whose energy is only an estimate. Each functional relaxes from the last one's structure, and stops once it's predicted to gain under 8 meV more (16 in r²SCAN, after its first step), so distances may be a few hundredths of an Å off its own minimum, or still the last one's. One k-point can split bonds that should be equal, by as much as 6% for a soft centre in a narrow gap, and so a splitting of that size doesn't show a real distortion. A guest's move off its site may be false too. Orbitals are Kohn–Sham ones at the supercell's one k-point, which misses the band edges, and count from that functional's own valence-band top with no correction for the cell's charge, so they aren't transition levels. The nearest atoms needn't all be bonded.", "host_band_edges_on_r²SCAN's_structure_with_the_mean_potentials_aligned": {"r²SCAN": {"valence_band_top_eV": 0.0, "conduction_band_bottom_eV": 4.98}, "HSE06": {"valence_band_top_eV": -0.7, "conduction_band_bottom_eV": 5.09}}, "host_static_permittivity_in_r²SCAN_principal_values": [6.9, 6.9, 6.9], "r²SCAN": {"moments_and_shares": "within VASP's atomic spheres", "nearest_atoms_of_the_replaced_atom_Å": {"B": [1.56, 1.56, 1.56, 1.56]}, "by_charge": {"+3": {"is_settled": false, "nearest_atoms_Å": {"B": [1.8, 1.81, 2.01, 2.01]}, "guest_off_its_site_Å": 0.09, "largest_move_of_a_host_atom_Å": 0.39, "the_cell's_moment_μB": 0, "highest_filled_orbital": {"eV": 0.13, "percent_on_the_guest": 24}, "lowest_empty_orbital": {"eV": 0.96, "percent_on_the_guest": 24}}, "+2": {"is_settled": false, "nearest_atoms_Å": {"B": [1.87, 1.87, 1.87, 1.87]}, "guest_off_its_site_Å": 0.0, "largest_move_of_a_host_atom_Å": 0.31, "the_cell's_moment_μB": 3, "moment_on_the_guest_μB": 0.6, "highest_filled_orbital": {"eV": 0.42, "percent_on_the_guest": 18}, "lowest_empty_orbital": {"eV": 1.37, "percent_on_the_guest": 26}}, "+1": {"is_settled": false, "nearest_atoms_Å": {"B": [1.8, 1.8, 1.87, 1.87]}, "guest_off_its_site_Å": 0.03, "largest_move_of_a_host_atom_Å": 0.29, "the_cell's_moment_μB": 2, "moment_on_the_guest_μB": 0.39, "highest_filled_orbital": {"eV": 0.96, "percent_on_the_guest": 26}, "lowest_empty_orbital": {"eV": 1.82, "percent_on_the_guest": 26}}, "0": {"nearest_atoms_Å": {"B": [1.78, 1.78, 1.8, 1.87]}, "guest_off_its_site_Å": 0.04, "largest_move_of_a_host_atom_Å": 0.26, "percent_of_the_trapped_carrier_on_the_guest": 26}, "-1": {"nearest_atoms_Å": {"B": [1.78, 1.78, 1.78, 1.78]}, "guest_off_its_site_Å": 0.0, "largest_move_of_a_host_atom_Å": 0.22, "the_cell's_moment_μB": 0, "highest_filled_orbital": {"eV": 2.18, "percent_on_the_guest": 25}, "lowest_empty_orbital": {"eV": 5.82, "percent_on_the_guest": 1}}}}, "HSE06": {"moments_and_shares": "Hirshfeld's and Voronoi's, in our DFT code", "nearest_atoms_of_the_replaced_atom_Å": {"B": [1.56, 1.56, 1.56, 1.56]}, "by_charge": {"+2": {"is_settled": false, "nearest_atoms_Å": {"B": [1.88, 1.88, 1.89, 1.89]}, "guest_off_its_site_Å": 0.0, "largest_move_of_a_host_atom_Å": 0.32, "the_cell's_moment_μB": 3, "moment_on_the_guest_μB": 0.77, "highest_filled_orbital": {"eV": 0.47, "percent_on_the_guest": 17}, "lowest_empty_orbital": {"eV": 2.22, "percent_on_the_guest": 24}}, "+1": {"is_settled": false, "nearest_atoms_Å": {"B": [1.81, 1.81, 1.89, 1.89]}, "guest_off_its_site_Å": 0.04, "largest_move_of_a_host_atom_Å": 0.3, "the_cell's_moment_μB": 2, "moment_on_the_guest_μB": 0.51, "highest_filled_orbital": {"eV": 1.08, "percent_on_the_guest": 23}, "lowest_empty_orbital": {"eV": 2.62, "percent_on_the_guest": 24}}, "0": {"is_settled": false, "nearest_atoms_Å": {"B": [1.79, 1.79, 1.8, 1.89]}, "guest_off_its_site_Å": 0.05, "largest_move_of_a_host_atom_Å": 0.28, "the_cell's_moment_μB": 1, "moment_on_the_guest_μB": 0.26, "highest_filled_orbital": {"eV": 1.68, "percent_on_the_guest": 23}, "lowest_empty_orbital": {"eV": 3.35, "percent_on_the_guest": 23}}, "-1": {"is_settled": false, "nearest_atoms_Å": {"B": [1.78, 1.78, 1.79, 1.79]}, "guest_off_its_site_Å": 0.0, "largest_move_of_a_host_atom_Å": 0.22, "the_cell's_moment_μB": 0, "highest_filled_orbital": {"eV": 2.26, "percent_on_the_guest": 22}, "lowest_empty_orbital": {"eV": 6.64, "percent_on_the_guest": 1}}}}, "DD-RSH-CAM": {"moments_and_shares": "Hirshfeld's and Voronoi's, in our DFT code", "nearest_atoms_of_the_replaced_atom_Å": {"B": [1.56, 1.56, 1.56, 1.56]}, "by_charge": {"+3": {"is_settled": false, "nearest_atoms_Å": {"B": [1.82, 1.83, 2.05, 2.06]}, "guest_off_its_site_Å": 0.09, "largest_move_of_a_host_atom_Å": 0.44, "the_cell's_moment_μB": 0, "highest_filled_orbital": {"eV": 0.35, "percent_on_the_guest": 22}, "lowest_empty_orbital": {"eV": 2.7, "percent_on_the_guest": 25}}, "+2": {"is_settled": false, "nearest_atoms_Å": {"B": [1.88, 1.88, 1.89, 1.89]}, "guest_off_its_site_Å": 0.0, "largest_move_of_a_host_atom_Å": 0.33, "the_cell's_moment_μB": 3, "moment_on_the_guest_μB": 0.79, "highest_filled_orbital": {"eV": 0.51, "percent_on_the_guest": 18}, "lowest_empty_orbital": {"eV": 3.06, "percent_on_the_guest": 25}}, "+1": {"is_settled": false, "nearest_atoms_Å": {"B": [1.81, 1.81, 1.89, 1.89]}, "guest_off_its_site_Å": 0.04, "largest_move_of_a_host_atom_Å": 0.31, "the_cell's_moment_μB": 2, "moment_on_the_guest_μB": 0.52, "highest_filled_orbital": {"eV": 1.18, "percent_on_the_guest": 24}, "lowest_empty_orbital": {"eV": 3.45, "percent_on_the_guest": 24}}, "0": {"is_settled": false, "nearest_atoms_Å": {"B": [1.79, 1.79, 1.8, 1.89]}, "guest_off_its_site_Å": 0.05, "largest_move_of_a_host_atom_Å": 0.29, "the_cell's_moment_μB": 1, "moment_on_the_guest_μB": 0.26, "highest_filled_orbital": {"eV": 1.77, "percent_on_the_guest": 23}, "lowest_empty_orbital": {"eV": 4.22, "percent_on_the_guest": 24}}, "-1": {"is_settled": false, "nearest_atoms_Å": {"B": [1.79, 1.79, 1.79, 1.79]}, "guest_off_its_site_Å": 0.0, "largest_move_of_a_host_atom_Å": 0.22, "the_cell's_moment_μB": 0, "highest_filled_orbital": {"eV": 2.34, "percent_on_the_guest": 23}, "lowest_empty_orbital": {"eV": 7.42, "percent_on_the_guest": 1}}}}}, "structure": {"host": {"relaxed_in": "r²SCAN", "relaxed_by": "our DFT code", "cell": {"a": 3.61}, "sites": [["B", "4a", 0, 0, 0], ["N", "4c", 0.25, 0.25, 0.25]], "starting_structure": "a measured one from the Crystallography Open Database"}, "defect_in_r²SCAN": {"supercell_vectors_Å": [[-7.219, 0.0, 7.219], [0.0, 7.219, 7.219], [-7.219, 7.219, 0.0]], "the_16_nearest_atoms_from_the_guest_by_charge_Å": {"+3, not settled": [["B", 1.1, -1.1, 0.91], ["B", -1.09, 1.11, 0.91], ["B", -1.12, -1.12, -1.23], ["B", 1.12, 1.13, -1.22], ["N", -1.83, 0.01, 1.73], ["N", 1.84, -0.01, 1.73], ["N", 0.01, -1.84, 1.74], ["N", -0.01, 1.84, 1.73], ["N", -1.79, -1.79, -0.08], ["N", 1.8, 1.8, -0.08], ["N", -1.8, 0.01, -1.89], ["N", 1.8, 0.0, -1.89], ["N", 0.01, -1.8, -1.9], ["N", 0.0, 1.82, -1.9], ["N", 1.88, -1.87, -0.09], ["N", -1.87, 1.88, -0.09]], "+2, not settled": [["B", 1.08, 1.08, -1.08], ["B", -1.08, -1.08, -1.08], ["B", -1.08, 1.08, 1.08], ["B", 1.08, -1.08, 1.08], ["N", 0.0, 1.83, 1.83], ["N", -1.83, 0.0, 1.83], ["N", 1.83, 0.0, 1.83], ["N", 0.0, -1.83, 1.83], ["N", -1.83, 1.83, 0.0], ["N", 1.83, -1.83, 0.0], ["N", -1.83, 0.0, -1.84], ["N", -1.83, -1.83, 0.0], ["N", 1.83, 0.0, -1.84], ["N", 0.0, 1.83, -1.84], ["N", 1.83, 1.83, 0.0], ["N", 0.0, -1.83, -1.84]], "+1, not settled": [["B", 1.07, -1.07, 0.98], ["B", -1.07, 1.07, 0.98], ["B", -1.07, -1.07, -1.11], ["B", 1.07, 1.07, -1.11], ["N", -1.85, 0.01, 1.8], ["N", 1.85, -0.01, 1.8], ["N", -0.01, 1.85, 1.81], ["N", 0.01, -1.85, 1.81], ["N", -1.83, -1.83, -0.03], ["N", 1.83, 1.83, -0.03], ["N", -1.83, 0.0, -1.87], ["N", 1.83, 0.0, -1.87], ["N", 0.0, -1.84, -1.87], ["N", 0.0, 1.84, -1.87], ["N", 1.87, -1.87, -0.03], ["N", -1.87, 1.87, -0.03]], "0": [["B", 1.07, -1.01, 1.0], ["B", -1.01, 1.08, 1.0], ["B", -1.0, -1.0, -1.11], ["B", 1.06, 1.07, -1.11], ["N", -1.81, -1.81, -0.04], ["N", -1.83, 0.03, 1.82], ["N", 0.03, -1.83, 1.82], ["N", 1.84, 1.84, -0.03], ["N", 1.88, 0.01, 1.83], ["N", 0.01, 1.88, 1.83], ["N", 1.88, -1.84, -0.03], ["N", -1.84, 1.88, -0.03], ["N", 1.85, 0.02, -1.87], ["N", 0.01, 1.86, -1.88], ["N", 0.02, -1.84, -1.9], ["N", -1.84, 0.02, -1.9]], "-1": [["B", -1.03, -1.03, -1.02], ["B", 1.03, 1.03, -1.02], ["B", -1.03, 1.03, 1.03], ["B", 1.03, -1.03, 1.03], ["N", -1.86, 1.86, 0.0], ["N", 1.86, -1.86, 0.0], ["N", 0.0, 1.86, -1.86], ["N", 0.0, -1.86, -1.86], ["N", -1.86, 0.0, -1.86], ["N", 1.86, 0.0, -1.86], ["N", 0.0, 1.86, 1.86], ["N", -1.86, 0.0, 1.86], ["N", 1.86, 0.0, 1.86], ["N", 0.0, -1.86, 1.86], ["N", -1.86, -1.86, 0.0], ["N", 1.86, 1.86, 0.0]]}}}, "notes": {"on all the methods": ["Charges from +5 to −1 were calculated, in a supercell of 128 atoms whose images lie 10.2 Å apart. There, at one mean-value k-point, away from Γ, VASP relaxed 60 defect structures with PBEsol, and then, with r²SCAN, the best at each charge that the defect held. A relaxation stops, often at its first step in the second functional, once it is predicted to gain under 4 meV more in the first or 8 meV in the second (16 after its first step), and that gain is counted. One that runs out of steps may have up to 50 meV left. The size correction (after Kumagai and Oba) uses a static permittivity of 6.9. Of the structures in PBEsol, 36 began from random distortions, at charges of +3, +2, +1, 0 and −1. Where PBEsol left other forms near the best there, the lowest few were relaxed in r²SCAN too. Last, one in PBEsol began from the best structure of a nearby charge. That stage found no clearly lower state that is counted.", "Only the nearest neighbours are listed, so longer bonds may be left out.", "Every value leaves out spin–orbit coupling, which in r²SCAN hardly changes the host's gap.", "The host was relaxed with its symmetry kept. On a coarser k-mesh that both codes took, VASP's gap with the supercell's PAW files differs from our DFT code's in HSE06 by −0.008 eV (−0.1%), and in DD-RSH-CAM by −0.005 eV (−0.1%).", "DD-RSH-CAM's share of exact exchange comes from the electronic permittivity in r²SCAN, and wasn't made self-consistent. Fitted to the screening in the random-phase approximation on r²SCAN's bands, its inverse range is 1.65 Å⁻¹.", "The search can still miss a lower structure. In 91 settled defects of a random sample, twelve further random starting structures at each charge that they held lowered the least energy at some Fermi level by over 0.1 eV in 11, in r²SCAN's first supercell. The median of those falls was 0.4 eV (17% of the gap), and the largest 1.9 eV. Counting unstable charges too, 27 of 424 states fell by over 0.1 eV. This record's values include no such further random structures.", "To scale any error here, 0.1 eV is 1.7% of this crystal's gap in HSE06. The tests and other runs of ours that the methods' notes cite mostly used earlier builds of the programs."], "on r²SCAN": ["Aligned by the mean electrostatic potential, HSE06's valence-band top lies 0.70 eV below r²SCAN's, and its conduction-band bottom 0.11 eV above r²SCAN's, whose gap is 4.98 eV with the supercell's settings. Unless it is said below, a deep level stays put while those edges move, so its depth changes by that edge's shift.", "With r²SCAN, VASP also relaxed the states that are stable or nearly so in a larger supercell, of 280 atoms whose images lie 13.0 Å apart, and corrected them likewise. That changed their energies by −0.09 eV at +3, −0.19 eV at +2, −0.04 eV at +1, −0.08 eV at 0, −0.04 eV at 0 with the hole trapped and −0.27 eV at −1. The results include those changes, while the structures are the first cell's. Any other charge takes the change of the nearest one that was repeated without a trapped carrier. Counting from the valence-band top, the first cell alone gave (+3/+2) at 0.12 eV; (+2/+1) at 1.03 eV; (+1/0) unsettled at 2.00 eV; (0/−1) at 3.31 eV. Not all of that is settled. A still larger cell might move (+3/+2), (+2/+1) and (0/−1) by up to as much again, either way.", "At the level (0/−1) the hole is localised on and around one B (one with 3 N and 1 Si neighbours). Its energy is taken from the orbital that it empties, in the distorted cell with that orbital filled, since r²SCAN would spread it out, and moves with the valence-band top from r²SCAN to HSE06.", "At a charge of −1, it has 4 B at 1.78 Å, where N had 4 B at 1.56 Å. At a charge of +1, with two unpaired electrons and 52% of the atoms' spin on one Si and two B, it has 4 B at 1.80 to 1.87 Å, where N had 4 B at 1.56 Å. At a charge of +2, with three unpaired electrons, it has 4 B at 1.87 Å, where N had 4 B at 1.56 Å. At a charge of +3, it has 4 B at 1.80 to 2.01 Å, where N had 4 B at 1.56 Å. At a charge of 0 the defect has the localised hole. 27% of its orbital is on one B, with 26% on one Si, 8% on another B and 6% on one N nearby. The first B's 3 bonds to N, of 1.56 Å, shorten by 0.03 Å, and its bond to Si, of 1.78 Å, lengthens by 0.09 Å.", "The following capture's numbers are only for information, and aren't settled, since the carrier is loosely trapped, and in an earlier test in GaN such a one's emission came out 0.8 eV too low, or 23% of its gap. At a charge of 0 the defect can capture an electron from the conduction-band bottom, which frees 2.71 eV. The atoms then move, by 0.5 amu^½ Å in mass-weighted distance, and give 0.59 eV to phonons, so the emission peaks at 2.12 eV. That relaxation includes its change of −0.02 eV from the first supercell to the larger one in r²SCAN, since that cell changed the two charges' energies unequally. Of the first supercell's 0.61 eV, 0.17 eV is the correction for the cell's size, mostly for the ions' polarisation beyond it. The motion and its forces are only those within the cell. By the forces that set off that motion, the phonons' mean energy is 136 meV, and so the Huang–Rhys factor is 4.3. That makes the band 0.67 eV wide at half its height in the cold, and 0.67 eV at 300 K. The two states' parabolas cross 1.9 eV up, which is the classical barrier to capture without light. Any error in HSE06's gap passes into these energies.", "The spin isn't settled, since in the first supercell, with two unpaired electrons the charge of +3 lies only about 0.04 eV higher than with none; and with one unpaired electron the charge of +2 lies only about 0.06 eV higher than with three.", "At a charge of +1 the second hole comes out 1.08 eV less deep than the first, but from plain r²SCAN, which tends to spread such carriers. So that charge may well lie lower, and its energy and levels aren't settled. That charge may be the lowest in mid-gap, so the energy there isn't settled. Whether a charge more positive than +1 is stable isn't known, since that turns on an energy that this method can't give.", "These numbers aren't settled, and are only for information. With the Fermi level at the valence-band top, the formation energy came out at 7.70 eV at a charge of +5, 7.12 eV at +4, 6.43 eV at +3, 6.45 eV at +2 and 7.63 eV at +1. Counted from the valence-band top, the runs put the level (+3/+2) at 0.02 eV, the level (+2/+1) at 1.18 eV and the level (+1/0) at 2.00 eV. In mid-gap the formation energy came out at 9.63 eV.", "N₂ is taken as no richer than at 1000 K and 1 bar, and all else is at 0 K.", "The supercell's shape and volume were held, and the strain around this Si reaches its images, so the formation energies may be too high or too low.", "In GaN, two holes that spread as far over their neighbours as this one still came out about 0.2 eV too deep, or 6% of its gap, in the larger supercell. HSE06 often makes so wide a gap too narrow, by a few tenths of an eV or, in the widest, by over 2 eV, so levels may lie further from one edge or both than is given, and one just inside the true gap may be missed. The edges' error also passes into the formation energies of charged states, and of those with a shallow or localised carrier.", "The chemical potentials rest on energies at 0 K in r²SCAN, by our DFT code, of the elements, the host and any competing phases, each relaxed within its symmetry and searched for lower magnetic states in small cells. Those phases were picked from lists of known and predicted crystals by earlier calculations and learned potentials' estimates, so one may have been missed. Unmeasured cells that seem to be only the host with a little of the guest weren't counted."], "on HSE06": ["Our DFT code then relaxed the perfect cell and ten of the defect's structures in HSE06, on the same lattice. The perfect cell's atoms hardly moved. The valence-band top is the perfect cell's highest level, moved by HSE06's step from its k-point to the true top, and the gap of 5.8 eV is HSE06's by our DFT code.", "The study in r²SCAN has these doubts. At a charge of +1 the second hole comes out 1.08 eV less deep than the first, but from plain r²SCAN, which tends to spread such carriers. So that charge may well lie lower, and its energy and levels aren't settled. That charge may be the lowest in mid-gap, so the energy there isn't settled. Whether a charge more positive than +1 is stable isn't known, since that turns on an energy that this method can't give. The hybrid started only from its structures, so a level beside a charge of +1 isn't settled here either.", "At each structure's end our DFT code searched for a lower electronic state, with the net spin free. The atoms were held in that search, so it can miss a state that is lower only once they have moved. For the states that count it found none more than 0.03 eV lower.", "With r²SCAN, VASP also relaxed the states that are stable or nearly so in a larger supercell, of 280 atoms whose images lie 13.0 Å apart, and corrected them likewise. That changed their energies by −0.09 eV at +3, −0.19 eV at +2, −0.04 eV at +1, −0.04 eV at 0 and −0.27 eV at −1. HSE06 wasn't run in that cell, and its energies at those charges are given the same changes. A still larger cell might move a level by up to as much again, either way. Any other charge takes the change of the nearest one that was repeated without a trapped carrier. Where its own hole is spread and not trapped, that state takes the change of the one without it.", "As the Fermi level rises through the gap, the defect's charge seems to go from +2 to +1, then 0, then −1. (+2/+1) isn't settled, and came out 0.98 eV above the valence-band top and 4.81 eV below the conduction-band bottom. (+1/0) isn't settled, and came out 1.88 eV above the valence-band top and 3.91 eV below the conduction-band bottom. (0/−1) lies 2.79 eV above the valence-band top and 3.00 eV below the conduction-band bottom.", "Counting from the valence-band top, the study from r²SCAN's energies, in the same gap, has (+3/+2) at 0.02 eV; (+2/+1) at 1.18 eV; (+1/0) unsettled at 2.00 eV; (0/−1) at 3.08 eV. That study's energy at a charge of 0 isn't plain r²SCAN's, whose self-interaction tends to spread a carrier. The trapped hole's energy is taken from its orbital, as calculated in the same structure without that carrier. Not all of that study's levels are settled.", "At a charge of −1, it has 4 B at 1.79 Å, where N had 4 B at 1.56 Å. At a charge of 0, with one unpaired electron and 49% of the atoms' spin on one Si and one B, it has 4 B at 1.79 to 1.89 Å, where N had 4 B at 1.56 Å. At a charge of +1, with two unpaired electrons and 48% of the atoms' spin on one Si and two B, it has 4 B at 1.81 to 1.89 Å, where N had 4 B at 1.56 Å. At a charge of +2, with three unpaired electrons, it has 4 B at 1.88 Å, where N had 4 B at 1.56 Å.", "The defect's own relaxation in HSE06 gained 0.02 eV at +5, 0.06 eV at +4, 0.07 eV at +3, 0.01 eV at +2, 0.01 eV at +1, 0.01 eV at 0 and 0.00 eV at −1. With self-interaction taken out, the study in r²SCAN traps a hole 3.08 eV from the valence-band top, at a charge of 0. Methods can differ by half an eV or more on such a carrier, even on one structure.", "At a charge of 0 the defect can capture an electron from the conduction-band bottom, which frees 3.00 eV. The atoms then move, by 0.6 amu^½ Å in mass-weighted distance, and give 0.68 eV to phonons, so the emission peaks at 2.32 eV. Of that relaxation, 0.17 eV is the correction for the cell's size, mostly for the ions' polarisation beyond it. The motion and its forces are only those within the cell. By the forces that set off that motion, the phonons' mean energy is 136 meV, and so the Huang–Rhys factor is 5.0. That makes the band 0.72 eV wide at half its height in the cold, and 0.72 eV at 300 K. The two states' parabolas cross 2.0 eV up, which is the classical barrier to capture without light. Any error in HSE06's gap passes into these energies. Stiff modes rule the phonons' mean energy, so the Huang–Rhys factor is a lower bound. This hybrid's light, as it's calculated here, wasn't checked against measurement.", "HSE06 often makes so wide a gap too narrow, by a few tenths of an eV or, in the widest, by over 2 eV, so levels may lie further from one edge or both than is given, and one just inside the true gap may be missed."], "on DD-RSH-CAM": ["Our DFT code then relaxed the perfect cell and ten of the defect's structures in DD-RSH-CAM, on the same lattice. The perfect cell's atoms hardly moved. The valence-band top is the perfect cell's highest level, moved by DD-RSH-CAM's step from its k-point to the true top, and the gap of 6.5 eV is DD-RSH-CAM's by our DFT code. DD-RSH-CAM's share of exact exchange falls from 100% at short range to 22% at long range, which is the inverse of the crystal's electronic permittivity, and is half way between at 0.3 Å.", "The study in r²SCAN has these doubts. At a charge of +1 the second hole comes out 1.08 eV less deep than the first, but from plain r²SCAN, which tends to spread such carriers. So that charge may well lie lower, and its energy and levels aren't settled. That charge may be the lowest in mid-gap, so the energy there isn't settled. Whether a charge more positive than +1 is stable isn't known, since that turns on an energy that this method can't give. The hybrid started only from its structures, so a level beside a charge of +1 isn't settled here either.", "At each structure's end our DFT code searched for a lower electronic state, with the net spin free. The atoms were held in that search, so it can miss a state that is lower only once they have moved. For the states that count it found none more than 0.03 eV lower.", "With r²SCAN, VASP also relaxed the states that are stable or nearly so in a larger supercell, of 280 atoms whose images lie 13.0 Å apart, and corrected them likewise. That changed their energies by −0.09 eV at +3, −0.19 eV at +2, −0.04 eV at +1, −0.04 eV at 0 and −0.27 eV at −1. DD-RSH-CAM wasn't run in that cell, and its energies at those charges are given the same changes. A still larger cell might move a level by up to as much again, either way. Any other charge takes the change of the nearest one that was repeated without a trapped carrier. Where its own hole is spread and not trapped, that state takes the change of the one without it.", "As the Fermi level rises through the gap, the defect's charge seems to go from +3 to +2, then +1, then 0, then −1. (+3/+2) isn't settled, and came out 0.25 eV above the valence-band top and 6.29 eV below the conduction-band bottom. (+2/+1) isn't settled, and came out 1.46 eV above the valence-band top and 5.08 eV below the conduction-band bottom. (+1/0) isn't settled, and came out 2.35 eV above the valence-band top and 4.19 eV below the conduction-band bottom. (0/−1) lies 3.27 eV above the valence-band top and 3.28 eV below the conduction-band bottom.", "Counting from the valence-band top, the study from r²SCAN's energies, in HSE06's gap of 5.8 eV, has (+3/+2) at 0.02 eV; (+2/+1) at 1.18 eV; (+1/0) unsettled at 2.00 eV; (0/−1) at 3.08 eV. That puts (+3/+2) 5.77 eV, (+2/+1) 4.61 eV and (0/−1) 2.71 eV below HSE06's conduction-band bottom. That study's energy at a charge of 0 isn't plain r²SCAN's, whose self-interaction tends to spread a carrier. The trapped hole's energy is taken from its orbital, as calculated in the same structure without that carrier. Not all of that study's levels are settled.", "At a charge of −1, it has 4 B at 1.79 Å, where N had 4 B at 1.56 Å. At a charge of 0, with one unpaired electron and 50% of the atoms' spin on one Si and one B, it has 4 B at 1.79 to 1.89 Å, where N had 4 B at 1.56 Å. At a charge of +1, with two unpaired electrons and 48% of the atoms' spin on one Si and two B, it has 4 B at 1.81 to 1.89 Å, where N had 4 B at 1.56 Å. At a charge of +2, with three unpaired electrons, it has 4 B at 1.89 Å, where N had 4 B at 1.56 Å. At a charge of +3, it has 4 B at 1.82 to 2.06 Å, where N had 4 B at 1.56 Å.", "At a charge of +5 it can rearrange, but the best such structure that was found misses being stable by 0.23 eV where it comes nearest: it has 3 N at 1.76 Å and 3 B at 1.98 to 2.01 Å, where N had 4 B at 1.56 Å (of which 1 B is now 2.93 Å away), and lies 1.1 Å off the site.", "The defect's own relaxation in DD-RSH-CAM gained 0.03 eV at +5, 0.10 eV at +4, 0.10 eV at +3, 0.02 eV at +2, 0.01 eV at +1, 0.02 eV at 0 and 0.01 eV at −1. With self-interaction taken out, the study in r²SCAN traps a hole 3.08 eV from the valence-band top, at a charge of 0. Methods can differ by half an eV or more on such a carrier, even on one structure.", "At a charge of 0 the defect can capture an electron from the conduction-band bottom, which frees 3.28 eV. The atoms then move, by 0.6 amu^½ Å in mass-weighted distance, and give 0.71 eV to phonons, so the emission peaks at 2.56 eV. Of that relaxation, 0.17 eV is the correction for the cell's size, mostly for the ions' polarisation beyond it. The motion and its forces are only those within the cell. By the forces that set off that motion, the phonons' mean energy is 137 meV, and so the Huang–Rhys factor is 5.2. That makes the band 0.74 eV wide at half its height in the cold, and 0.74 eV at 300 K. The two states' parabolas cross 2.3 eV up, which is the classical barrier to capture without light. Any error in DD-RSH-CAM's gap passes into these energies. Stiff modes rule the phonons' mean energy, so the Huang–Rhys factor is a lower bound. This hybrid's light, as it's calculated here, wasn't checked against measurement.", "That near the valence-band top, and at so high a charge, (+3/+2) may not lie in the gap at all, given the error of the correction for the cell's size."]}, "run_times": ["HSE06 single point, with a search for lower states, in our DFT code, 2 runs (128 atoms): 215 to 241 s each on 8 vCPUs (AMD EPYC, Intel Xeon).", "HSE06 relaxation, with a search for lower states, in our DFT code, 11 runs (128 atoms): 81 to 3,109 s each on 8 vCPUs (AMD EPYC, Intel Xeon).", "HSE06 band edges of the host in our DFT code (2 atoms): 5 s on 16 vCPUs (AMD EPYC).", "DD-RSH-CAM single point, with a search for lower states, in our DFT code, 2 runs (128 atoms): 160 to 271 s each on 8 vCPUs (AMD EPYC, Intel Xeon).", "DD-RSH-CAM relaxation, with a search for lower states, in our DFT code, 11 runs (128 atoms): 178 to 6,424 s each on 8 vCPUs (AMD EPYC, Intel Xeon).", "DD-RSH-CAM band edges of the host in our DFT code (2 atoms): 8 s on 16 vCPUs (AMD EPYC).", "HSE06 single point of a reference in our DFT code, 2 runs (2 atoms): 8 to 13 s each on 8 vCPUs (AMD EPYC).", "r²SCAN single point, with a search for lower states, in our DFT code, 6 runs (128 atoms): 38 to 277 s each on 8 vCPUs (AMD EPYC, Intel Xeon).", "r²SCAN single point of a reference in our DFT code, 2 runs (2 atoms): 3 s each on 8 vCPUs (AMD EPYC)."]}